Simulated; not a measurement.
{"formula": "RbLiTl2Te2", "space_group": "Pmc2_1", "property": "electric field gradients and quadrupole couplings", "method": {"name": "r²SCAN+rVV10", "program": "dft", "known_error": "In our tests on 74 crystals, 83 quadrupole couplings of various elements lay typically 10% from the measured ones, and within 25% four times in five, though small ones can be far off."}, "notes": ["The gradients are for atoms at rest. Vzz is the tensor's principal value of largest size. A coupling is the size of eQVzz/h, for the isotope's tabulated quadrupole moment Q (Stone, IAEA, INDC(NDS)-0833, 2021). A site's number counts its element's sites in the structure's order.", "Spin–orbit coupling is left out, which can move the gradients at and beside Tl and Te. In our tests it moved some heavy elements' by next to nothing, and Bi's in Bi₂Se₃ by over half.", "We haven't compared a gradient at Tl1 and Tl2 with measurement, so the known error doesn't cover it.", "The remaining notes are on the crystal's structure and ground state.", "The gap in r²SCAN+rVV10 is typically 20 to 30% too narrow, by our tests.", "With spin–orbit coupling a gap in r²SCAN+rVV10 is usually too narrow, so it needn't be nearer the real one than the gap without."], "structure": {"cell": {"a": 4.798, "b": 11.075, "c": 7.831}, "sites": [["Rb", "2a", 0, 0.0173, 0], ["Li", "2b", 0.5, 0.2472, 0.4052], ["Tl", "2a", 0, 0.368, 0.6625], ["Tl", "2b", 0.5, 0.401, 0.0108], ["Te", "2a", 0, 0.2852, 0.2547], ["Te", "2b", 0.5, 0.1762, 0.7375]], "relaxed_in": "r²SCAN+rVV10", "starting_structure": "a calculated one from the Alexandria database"}, "values": {"sites": {"Rb": {"Vzz_1e21_V_per_m2": -2.95, "asymmetry": 0.8, "isotope": "87Rb", "quadrupole_coupling_size_MHz": 9.54, "highest_NQR_line_MHz": 5.25}, "Li": {"Vzz_1e21_V_per_m2": 0.21, "asymmetry": 0.01, "Vzz_axis": "at 89° to its shortest bond (to Te)", "isotope": "7Li", "quadrupole_coupling_size_MHz": 0.207, "highest_NQR_line_MHz": 0.104}, "Tl1": {"Vzz_1e21_V_per_m2": 6.56, "asymmetry": 0.49}, "Tl2": {"Vzz_1e21_V_per_m2": -5.65, "asymmetry": 0.12}, "Te1": {"Vzz_1e21_V_per_m2": -12.2, "asymmetry": 0.25}, "Te2": {"Vzz_1e21_V_per_m2": 8.57, "asymmetry": 0.32}}}, "ground_state": {"method": "r²SCAN+rVV10", "program": "dft", "energy_above_hull_meV_per_atom": 57, "magnetic_order": "none"}, "notes_on_the_results": {"notes": ["Among the atoms of Li, Vzz lies along 2 different directions."]}, "run_times": {"this_property": ["r²SCAN+rVV10 single point with electric field gradients (12 atoms, 96 k-points): 63 s on 4 vCPUs (Intel Xeon)."]}}